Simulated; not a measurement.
{"material": "amorphous Sn₈Se₈₁S₁₁", "family": "infrared chalcogenide glasses", "design": {"base": "Se", "second": "Sn", "second_percent": 8, "third": "S", "third_percent": 11, "fourth": null, "fourth_percent": 0}, "nominal_atomic_percent": {"S": 11.0, "Se": 81.0, "Sn": 8.0}, "method": "A learned potential (a NEP) cooled 6 melts of about 100 atoms (starting temperature 1200 K) at 0.7 K/ps, under 0.3 GPa, and another, PET-MAD, annealed them. r²SCAN+rVV10 then relaxed each glass's atoms and volume at 0 K. The melts were cooled under a load, which was chosen to bring six trial glasses near their measured densities. So fast a quench leaves more disorder than a real glass has, and the composition may really crystallise or unmix. The cells were relaxed in r²SCAN+rVV10 at one k-point, without spin, first by VASP and then more tightly by our DFT code, which moved a cell's atoms by up to 2.09 Å. The density, the neighbours, the spectrum and HSE06's levels are our DFT code's, of the cells as it left them. The moduli, the formation energy and any dielectric constant are VASP's, of the cells as VASP had left them. A cell counts as relaxed if no force is over 0.15 eV/Å. A learned potential proposes how the ions follow a strain or a field, and directions in which it slides are pinned. That can leave one cell's modulus a fifth too high. The moduli are Voigt's averages, an upper bound. Neighbours are counted within 0.4 Å of the sum of their covalent radii but not across four-membered rings, and their means are over the atoms. The mean bond length averages each kind of bond's median. The formation energy is from the elements' crystals and molecules, whose runs had their own cutoff and k-meshes, with no correction. The electrons' responses are plain r²SCAN's. The spectrum is our DFT code's, of independent electrons on a 2×2×2 mesh, with the empty bands raised by HSE06's shift. Tauc's line is fitted where α is 100,000 to 400,000 per cm. The index is at 1550 nm, from that spectrum alone. The index leaves out the defects' absorption, below the Tauc gap or under 0.25 eV in r²SCAN. From that cut up to the foot of the range of Tauc's fit, or to 0.2 eV above the cut if that is higher, ε₂ is capped by a curve of Tauc's form, (1 − cut/E)², which is scaled to meet the spectrum there, so that ε₂ falls to zero with no step. That shape is a choice. The index's standard error holds the cut and the cap still. A nearly gapless cell's index can be a fifth from the others'. In plain r²SCAN the mean gap of the cells is 1.06 eV at Γ, but 0.99 eV on the spectrum's mesh, so a gap at Γ can overstate a cell's band gap.", "check_against_measurements": {"summary": "Against measurements on chalcogenide films and glasses, this method's mean error, and its root-mean-square error in a change, were: density 3% low and 4% (32 cases, and 1 with no value); Young's modulus 14% low and 20% (32 cases); index 7% high and 11% (18 cases); dielectric constant κ 4% high and 24% (8 cases, and 2 with no value); Tauc gap 22% low and 29% (27 cases). Over amorphous materials of all sorts, they were 1% high and 2% for 50 bond lengths, and 1% high and 13% for 53 coordination numbers. Between like materials the Tauc gap did no better than predicting no change. There were too few cases to judge dielectric constant κ. No formation energy or thermal conductivity was compared. The check didn't have the cap on the spectrum, or our DFT code's relaxation, spectra and levels, so the errors with those are untested.", "properties": {"density": {"bar": "met", "least_change_taken_as_resolved": "10%"}, "Young's modulus": {"bar": "missed, with an error in a change of 20%, against a bar of 13% and 44% for predicting no change", "least_change_taken_as_resolved": "22%"}, "refractive index": {"bar": "missed, with an error in a change of 11%, against a bar of 3.5% and 22% for predicting no change", "least_change_taken_as_resolved": "13%"}, "mean bond length": {"bar": "missed, with an error in a change of 2.7% among films, against a bar of 2% and 22% for predicting no change", "least_change_taken_as_resolved": "4%"}, "mean coordination number": {"bar": "missed, with an error in a change of 13% (15% among films), against a bar of 10% and 69% for predicting no change", "least_change_taken_as_resolved": "17%"}}, "failed": {"Tauc gap, between like materials": "an error in a change of 29%, against a bar of 9% and 24% for predicting no change"}}, "density_g_per_cm3": {"mean": 4.151, "standard_error": 0.018, "cells": 6}, "youngs_modulus_gpa": null, "refractive_index": {"mean": 2.619, "standard_error": 0.022, "cells": 6}, "static_dielectric_constant": {"mean": 8.318, "standard_error": 0.565, "cells": 3}, "tauc_gap_ev": {"mean": 1.408, "standard_error": 0.054, "cells": 6}, "mean_coordination": {"mean": 2.18, "standard_error": 0.007, "cells": 6}, "mean_bond_length_angstrom": {"mean": 2.395, "standard_error": 0.001, "cells": 6}, "formation_energy_ev_per_atom": {"mean": 0.012, "standard_error": 0.004, "cells": 6}, "reuss_lower_bound_on_youngs_modulus_gpa": null, "neighbours": {"S": {"S": {"number": 0.212, "median_distance_angstrom": 2.022}, "Se": {"number": 1.53, "median_distance_angstrom": 2.21}, "Sn": {"number": 0.258, "median_distance_angstrom": 2.463}}, "Se": {"S": {"number": 0.208, "median_distance_angstrom": 2.21}, "Se": {"number": 1.44, "median_distance_angstrom": 2.357}, "Sn": {"number": 0.368, "median_distance_angstrom": 2.583}}, "Sn": {"S": {"number": 0.354, "median_distance_angstrom": 2.463}, "Se": {"number": 3.729, "median_distance_angstrom": 2.583}}}, "spectrum": {"note": "Near and below the gap it includes the defect states that so fast a quench leaves. There one cell's transition can dominate, and so coarse a mesh can exaggerate it.", "photon_energy_ev": [0.4, 0.9, 1.4, 1.9, 2.4, 2.9, 3.4, 3.9, 4.4], "epsilon_2": [0.0, 0.0, 0.104, 1.03, 4.071, 6.029, 7.117, 7.356, 7.012]}, "each_cells_hse06_gap_between_levels_at_gamma_ev": [1.451, 1.918, 1.268, 1.937, 1.795, 1.102], "hse06_shift_of_the_spectrum_ev": 0.563, "each_cells_refractive_index": [2.675, 2.559, 2.681, 2.561, 2.605, 2.631], "notes_on_the_results": {"why_null": "Values of youngs_modulus_gpa and reuss_lower_bound_on_youngs_modulus_gpa that aren't known to be sound are left out.", "remarks": ["Cell 3 gave no response to a field. As VASP had left it, its gap in r²SCAN is under 0.25 eV, which is too narrow for a finite field.", "HSE06's highest filled and lowest empty levels at Γ may be a defect's.", "HSE06's shift is how much further apart it puts the six levels on each side of the gap, on average, than r²SCAN does.", "Tauc's line is fitted to the cells' mean r²SCAN spectrum of independent electrons, raised by HSE06's shift, where α is 100,000 to 400,000 cm⁻¹.", "The cells that have a spectrum have a mean density of 4.151 g/cm³.", "The index depends on the place and the shape of its cut. With a linear ramp from 0.2 eV below the cut to 0.2 eV above it, in place of the cap, it would be 2.621."]}, "run_times": ["melt and quench on a learned NEP in LAMMPS, and an anneal on PET-MAD-S 1.6, 6 runs (100 atoms): 973 to 1,183 s each on 4 vCPUs (AMD EPYC).", "r²SCAN+rVV10 relaxation in our DFT code, 6 runs (100 atoms): 181 to 722 s each on 8 vCPUs (AMD EPYC, Intel Xeon).", "r²SCAN optical spectrum and HSE06 levels in our DFT code, 6 runs (100 atoms): 105 to 376 s each on 16 vCPUs (AMD EPYC, Intel Xeon)."]}